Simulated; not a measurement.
{"formula": "CaRu4Sn6", "space_group": "I-42m", "property": "plasma frequency and Fermi velocity", "method": {"name": "r²SCAN", "program": "The DFT code and BoltzTraP2 26.3.1", "known_error": "In our tests on 28 metals, its plasma frequencies missed the measured ones by 13% in the median and were mostly too high, most of all in the magnets Fe and FeSn, at 1.7 and 2.6 times the measured."}, "notes": ["BoltzTraP2 interpolated the bands from 219 irreducible k-points. The sums over the Fermi surface are at 300 K, without spin–orbit coupling. The plasma frequency is Drude's, unscreened. All electrons are taken to have one mean free path λ, which isn't calculated. Correlations that make electrons heavier are left out."], "values": {"plasma_frequency_eV": 1.01, "rms_fermi_velocity_1e5_m_per_s": 1.25, "resistivity_times_mean_free_path_1e-16_ohm_m2": 71.0, "lowest_plasma_frequency_eV": 0.93, "highest_plasma_frequency_eV": 1.17, "resistivity_times_mean_free_path_along_best_axis_1e-16_ohm_m2": 50.8, "resistivity_times_mean_free_path_along_worst_axis_1e-16_ohm_m2": 88.6}, "structure": {"cell": {"a": 6.886, "c": 9.845}, "sites": [["Ca", "2a", 0, 0, 0], ["Ru", "8i", 0.1665, 0.1665, 0.4189], ["Sn", "4c", 0, 0.5, 0], ["Sn", "8i", 0.1788, 0.1788, 0.7076]], "relaxed_in": "r²SCAN", "starting_structure": "a calculated one from the Open Quantum Materials Database"}, "ground_state": {"method": "r²SCAN", "program": "dft", "energy_above_hull_meV_per_atom": 0, "magnetic_order": "none"}, "notes_on_the_results": {"notes": ["The plasma frequency is 0.93 eV in the ab plane and 1.17 along c, with a root mean square of 1.01. On their own k-mesh, these sums have 0.53 states per eV and atom at the Fermi level.", "The resistivity times λ is 88.6 × 10⁻¹⁶ Ω m² in the ab plane and 50.8 along c, with a harmonic mean of 71.0."]}, "run_times": {"this_property": ["r²SCAN single point with band energies (11 atoms, 200 k-points, bands at 40 k-points): 29 s on 4 vCPUs (AMD EPYC).", "r²SCAN single point with band energies, 4 runs (11 atoms, 200 k-points): from 17 s (bands at 102 k-points) to 38 s (bands at 320 k-points) on 16 vCPUs (AMD EPYC), summing to 2.0 min.", "BoltzTraP2, band interpolation and Boltzmann transport, 3 runs (11 atoms, 4 bands): from 3 s (40 irreducible k-points) to 3 s (219 irreducible k-points) on 4 vCPUs (AMD EPYC), summing to 9 s.", "Together these used 34 vCPU-minutes."]}}